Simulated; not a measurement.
{"formula": "Li2Y2PaS6", "space_group": "C2/m", "property": "orbital make-up of the electronic states", "method": {"name": "r²SCAN, with Löwdin's projections of the states", "program": "our DFT code", "known_error": "In our tests on 61 crystals, our DFT code and VASP agreed within 0.05 eV on a centre and 1 point on a share nine times in ten, but another choice of orbitals often changes a share by 10 to 60% of itself, and typically moves a centre by 0.1 eV, or by 0.3 for an early metal's d and 0.7 for a metal's p."}, "notes": ["Our DFT code projects the states on free atoms' orbitals, made orthogonal by Löwdin's method, and our own script averages over energy, so counts and shares are approximate.", "A shell's centre is the mean energy of the middle 80% of its filled states, over all its element's atoms, and its marks are the means around their 10% and 90% points. Its count includes its share of the bonds, so a formally empty shell has one too.", "In reality the 5f states of Pa are much changed by spin–orbit coupling and by correlation, which are left out, so their figures are only a rough guide.", "The shares of the highest filled and the lowest empty state are means over any states that are degenerate with them. Those within 0.3 eV can differ, since a flatter band nearby can outweigh that state.", "The rest of the states lies in shells that aren't named, such as most elements' outer s, or in no orbital, as between the atoms. Most metals' empty p shells aren't projected on, so their neighbours' counts and shares take in part of that weight.", "The d shells of Y and Pa are wide enough to take in part of the neighbours' states, so their weight in the filled states can be too high.", "The remaining notes are on the crystal's structure and ground state.", "Few compounds of Pa have been made, so a missing competing phase is likelier than usual.", "A partly filled 5f shell has several states in r²SCAN, and a calculation can end in one that is up to 0.1 eV per atom above the lowest, with another gap and another ranking of the magnetic orders.", "r²SCAN puts the filled 5f levels of protactinium too high and the empty ones too low, so the real gap may be much wider than r²SCAN's.", "With spin–orbit coupling a gap in r²SCAN is usually too narrow, so it needn't be nearer the real one than the gap without.", "r²SCAN can choose the wrong magnetic order, or give one to a crystal that really has none."], "caution": "The crystal's structure or ground state is in some doubt; see the notes after the results.", "structure": {"cell": {"a": 6.891, "b": 11.912, "c": 6.556, "beta": 110.35}, "sites": [["Li", "4g", 0, 0.1719, 0], ["Y", "4h", 0, 0.3354, 0.5], ["Pa", "2c", 0, 0, 0.5], ["S", "4i", 0.2453, 0, 0.2558], ["S", "8j", 0.2425, 0.1696, 0.7437]], "relaxed_in": "r²SCAN", "starting_structure": "a calculated one from the Alexandria database"}, "values": {"filled_shells": {"Y 4d": {"electrons_per_atom": 1.7, "centre_eV": null, "lower_mark_eV": null, "upper_mark_eV": -3.0}, "Pa 6d": {"electrons_per_atom": 2.4, "centre_eV": null, "lower_mark_eV": null, "upper_mark_eV": -3.4}, "Pa 5f": {"electrons_per_atom": 1.8, "centre_eV": -1.36, "lower_mark_eV": -3.7, "upper_mark_eV": 0.0}, "S 3p": {"electrons_per_atom": 4.7, "centre_eV": -3.64, "lower_mark_eV": -4.9, "upper_mark_eV": -2.6}}, "shares_within_0.3_eV_of_the_valence_band_top_percent": {"Pa 5f": 95, "Y 4d": 3, "S 3p": 1, "the rest": 1}, "shares_within_0.3_eV_of_the_conduction_band_bottom_percent": {"Y 4d": 40, "Pa 5f": 28, "Pa 6d": 15, "S 3p": 9, "the rest": 8}, "shares_of_the_highest_filled_state_percent": {"Pa 5f": 99}, "shares_of_the_lowest_empty_state_percent": {"Y 4d": 50, "Pa 6d": 29, "S 3p": 12, "the rest": 9}, "other_spins_edge_below_the_valence_band_top_eV": 2.13, "other_spins_edge_above_the_conduction_band_bottom_eV": 0.11, "top_and_bottom_have_opposite_spins": false}, "ground_state": {"method": "r²SCAN", "program": "our DFT code", "energy_above_hull_meV_per_atom": 33, "magnetic_order": "ferromagnetic", "kind_of_order_is_decided_in_this_method": false}, "notes_on_the_results": {"notes": ["Part of Y 4d lies far down, among the s bands, which pull its lower mark down to −13.0 eV, and can pull its centre too, which comes out at −4.87 eV, so neither is given as a value.", "Part of Pa 6d lies far down, among the s bands, which pull its lower mark down to −13.5 eV, and can pull its centre too, which comes out at −5.79 eV, so neither is given as a value.", "Energies are from the valence-band top, and states are counted down to −12 eV, or −17 for Y 4d, Pa 6d and S 3p. A shell may have gaps between its marks, so its centre is a mean and needn't be a level. Weight in a distant band can pull a mark far out, and the centre too.", "The remaining notes are on the crystal's structure and ground state.", "The ground state's moments on protactinium are the spins alone, without the orbital moments that spin–orbit coupling brings. The real moments on protactinium, and their order, may be quite different, or they may vanish.", "The magnetic order is undecided, since the lowest states are too close to rank with confidence.", "The gap depends on the order: in r²SCAN and on the same k-points, another state, with opposed spins and no net moment, has a gap that is 0.06 eV wider."]}, "run_times": {"this_property": ["Our DFT code, r²SCAN single point with density of states (11 atoms, 5×5×5 k-mesh, 900-point k-mesh for the density of states, spin-polarised): 69 s on 16 vCPUs (Intel Xeon)."]}}